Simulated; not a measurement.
{"formula": "K3Ba2US6", "space_group": "C2/m", "property": "effective masses", "method": {"name": "r²SCAN+rVV10 without spin–orbit coupling or phonons, as the bare bands' conductivity masses, averaged over each edge's carriers at 300 K", "program": "The DFT code and BoltzTraP2 26.3.1"}, "notes": ["A carrier's mass is the harmonic mean over directions.", "The distance to the next band is the least at one k-point, among the states within 0.1 eV of the edge.", "The moments are held in their order, which a real crystal may have lost at 300 K. Another order, even of nearly the same energy, can halve or double a heavy mass.", "Values are capped at 50 mₑ. A heavier mass is only rough, and the interpolation's noise can make it far too light.", "In reality an actinide's 5f bands are much changed by spin–orbit coupling and by correlation, which are left out, so the figures for any edge that is made of them are only a rough guide.", "The remaining notes are on the crystal's structure and ground state.", "A partly filled 5f shell has several states in r²SCAN, and a calculation can end in one that is up to 0.1 eV per atom above the lowest, with another gap and another ranking of the magnetic orders.", "The ground state's moments on uranium are the spins alone, without the orbital moments that spin–orbit coupling brings. The real moments on uranium, and their order, may be quite different, or they may vanish.", "r²SCAN puts the filled 5f levels of uranium too high and the empty ones too low, so the real gap may be much wider than r²SCAN's.", "With spin–orbit coupling a gap in r²SCAN+rVV10 is usually too narrow, so it needn't be nearer the real one than the gap without.", "r²SCAN+rVV10 can choose the wrong magnetic order, or give one to a crystal that really has none."], "caution": "Some of these results are doubtful; see the notes after them.", "values": {"electron_mass_mₑ": 11, "electron_masses_by_direction_mₑ": {"along b": 6.1, "along a": 9.7, "normal to the ab plane": "over 50"}, "electron_density_of_states_mass_mₑ": 11, "effective_density_of_conduction_states_at_300_K_per_cm3": 9.3e+20, "distance_to_the_next_conduction_band_of_its_spin_eV": 0.03, "hole_mass_mₑ": "over 50", "hole_masses_by_direction_mₑ": {"along a": "over 50", "along b": "over 50", "normal to the ab plane": "over 50"}, "hole_density_of_states_mass_mₑ": 21, "effective_density_of_valence_states_at_300_K_per_cm3": 2.4e+21, "distance_to_the_next_valence_band_of_its_spin_eV": 0.51}, "structure": {"cell": {"a": 7.605, "b": 13.149, "c": 7.623, "beta": 109.74}, "sites": [["K", "2a", 0, 0, 0], ["K", "4g", 0, 0.3306, 0], ["Ba", "4h", 0, 0.1663, 0.5], ["U", "2d", 0, 0.5, 0.5], ["S", "4i", 0.2856, 0, 0.7104], ["S", "8j", 0.2152, 0.3561, 0.714]], "relaxed_in": "r²SCAN+rVV10", "starting_structure": "a calculated one from the Alexandria database"}, "ground_state": {"method": "r²SCAN+rVV10", "program": "dft", "energy_above_hull_meV_per_atom": 0, "magnetic_order": "antiferromagnetic", "kind_of_order_is_decided_in_this_method": false}, "notes_on_the_results": {"notes": ["Electrons: 6.14 mₑ along b, 9.73 along a and 4200 normal to the ab plane, with a harmonic mean of 11.3. Their density-of-states mass, with all bands and valleys, is 11.1 mₑ. At the edge's own wavevector, the next band of its spin lies 0.09 eV higher. Among the states within 0.1 eV of the edge, that vertical distance falls to about 0.03 eV.", "Holes: 1800 mₑ along a, 2300 along b and over 100000 normal to the ab plane, with a harmonic mean of 3000. Their density-of-states mass, with all bands and valleys, is 20.7 mₑ. At the edge's own wavevector, the next band of its spin lies 0.60 eV lower. Among the states within 0.1 eV of the edge, that vertical distance falls to about 0.51 eV.", "The gap of these bands, 1.47 eV, is well under HSE06's, 2.80, so their edges may be other states than the real ones, or have other shapes.", "The magnetic cell is twice as large as the crystal's primitive cell. That folds the bands, so the next band can be the same one, brought from another wavevector.", "The remaining notes are on the crystal's structure and ground state.", "The magnetic order is undecided, since the lowest states are too close to rank with confidence. The spins lie 7.6 Å or more apart and hardly couple, so they would be paramagnetic at all but the lowest temperatures."], "on_the_method": {"known_error": "We have no test on magnets or on bands as narrow as its electrons' and holes', whose masses depend strongly on the functional, and whose real carriers often hop as small polarons."}}, "run_times": {"this_property": ["r²SCAN+rVV10 single point with band energies, 5 runs (24 atoms, 60 k-points, spin-polarised): from 36 s (bands at 1 k-point) to 6.6 min (bands at 320 k-points) on 16 vCPUs (Intel Xeon), summing to 17 min.", "BoltzTraP2, band interpolation and Boltzmann transport (24 atoms, 16 bands, 176 irreducible k-points): 5 s on 4 vCPUs (AMD EPYC).", "Together these used 4.6 vCPU-hours."]}}